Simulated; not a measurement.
{"what": "The passage of one Cs atom through monolayer 1H-WS₂ with one W vacancy.", "series": ["Metals through monolayer 1H-WS₂ with one W vacancy (the metal changes)", "Cs through openings in monolayer 1H-WS₂ (the opening changes)", "Cs through sheets with one metal vacancy (the sheet changes)"], "method": "Plane-wave PAW DFT in our DFT code, with a smooth cutoff about 330 eV, Gaussian smearing of 0.01 eV, a dipole correction and a search for lower electronic states at each minimum and top. Structures, and every value that names no other method, are from r²SCAN+rVV10 on Γ alone, at its own lattice constant. The values of HSE06+rVV10, rev-vdW-DF2, RPBE are single points at those structures, and not their own minima or saddles. HSE06's rVV10 has our DFT code's own fitted damping. RPBE has no dispersion. Each value under energies includes the change that r²SCAN+rVV10 gave on a Γ-centred 3×3 k-mesh. The periodic cell is neutral, with one guest, and the sheet free-standing, with no substrate, metal film or field. Energies are static, with no zero-point or thermal terms, and with collinear spin and no spin–orbit coupling.", "search": "The learned potential PET-MAD-S 1.6 proposed the structures: it dropped the atom on up to ten spots of each face (or of one, where they're alike) and put it at 16 random places in the sheet, all within 2.4 Å of the defect's middle, and relaxed 8 ways through, of which 1 had its minima relaxed in DFT. The minima and tops given here were then relaxed in r²SCAN+rVV10, with every atom free and the cell fixed, the tops by a climbing elastic band. The atom was also dropped into the widest channel in r²SCAN+rVV10 itself. The path is the lowest over all those hops, which may be joined through copies by symmetry. Hops that looked far lower than the highest weren't climbed. No path was tried on which the atom stays behind in place of one of the sheet's, so a lower route may exist.", "lab_check": "The barriers are unchecked, as we found no measured one for a metal's passage through a known opening. Against related measurements, mostly on supported sheets or bulk crystals, r²SCAN+rVV10 missed two of our marks. Taking a top under the free atom's energy plus 0.3 eV as passable, it gave 4 of 5 reported outcomes (3 of them inferred with DFT's help), but not the only one that was blocked, Au at bilayer silica. For K on graphene it gave a binding 46% (0.46 eV) stronger, and a height just over 7% lower, than those on graphite, against marks of 25% and 7%. It met our marks on 6 bond lengths in graphene's holes (1.2% off on average; 4 are EXAFS fits of N-doped carbon powders) and on adatoms' sites and magnetism (5 of 6 right, but not Co's site).", "known_errors": "The search can miss a lower path or minimum. A second one, with other random starts and twice the effort, moved 5 of 58 random cases' barriers by over 0.1 eV: one down by 0.4 eV (53%), and four up by 8 to 14%. Another learned potential led DFT to a barrier over 0.1 eV lower in 2 of 27 (by 4 to 5%), and to such a deeper minimum in 1 of 28 (by 7% of its binding). Cells about twice as large moved 10 barriers by 0.05 eV on average (1.5% of their mean, but 45% of the smallest), and their binding energies by up to 7%, though the cases that depend most on the k-mesh weren't among them. In 4 cases VASP, on the same structures, differed by up to 0.02 eV in the barrier (at most 8%) and up to 0.13 eV in the binding energy (29% of that one).", "definitions": "A minimum counts if the guest has pulled none of the sheet's atoms from its place and lies within 3.2 Å of the defect's axis, or else only where no other was found. A landing is the lowest such one that an atom dropped from that side relaxed into, which can lie within the sheet, or at which the proposed paths stopped at over 2.1 Å from the middle on that side, if the way from there has the same top. A barrier is the path's top over that landing, so it leaves out the energy to get away again afterwards. The binding energy is the free atom's and the empty sheet's, less that of the deepest minimum that counts, which needn't lie on the path. A height is over the sheet's middle plane, as that lies about the atom. The solid metal is bcc Cs.", "empty_sheet": {"cell": "W26S54", "unstrained_lattice_constant_A": 3.17, "faces_are_alike": true, "widest_straight_channel_radius_to_the_nuclei_A": 1.91, "cell_moment_muB": {"r²SCAN+rVV10": 0.0, "HSE06+rVV10": 0.0, "rev-vdW-DF2": 0.0, "RPBE": 0.0}, "highest_filled_and_lowest_empty_level_from_the_upper_vacuum_eV": {"r²SCAN+rVV10": [-5.85, -5.22], "HSE06+rVV10": [-6.18, -5.13]}, "about": "This is the lowest form that was found from starts near the plain cut. One whose atoms have hopped to other sites could be lower.", "largest_move_as_the_opening_relaxed_A": 0.09}, "free_atom_moment_muB": {"r²SCAN+rVV10": 1.0, "HSE06+rVV10": 1.0, "rev-vdW-DF2": 1.0, "RPBE": 1.0}, "energies": {"barrier_from_above_eV": {"r²SCAN+rVV10": 6.23, "HSE06+rVV10": 5.57, "rev-vdW-DF2": 5.9, "RPBE": 6.58}, "binding_energy_eV": {"r²SCAN+rVV10": 3.59, "HSE06+rVV10": 3.67, "rev-vdW-DF2": 3.22, "RPBE": 2.78}, "top_over_the_free_atom_eV": {"r²SCAN+rVV10": 2.64, "HSE06+rVV10": 1.9, "rev-vdW-DF2": 2.68, "RPBE": 3.8}, "deepest_minimum_over_the_solid_metal_eV": {"r²SCAN+rVV10": -2.81}, "top_over_the_solid_metal_eV": {"r²SCAN+rVV10": 3.42}, "deepest_minimum_over_an_adatom_on_the_perfect_sheet_eV": {"r²SCAN+rVV10": -1.9, "HSE06+rVV10": -2.03, "rev-vdW-DF2": -1.84, "RPBE": -1.89}, "top_over_an_adatom_on_the_perfect_sheet_eV": {"r²SCAN+rVV10": 4.33, "HSE06+rVV10": 3.54, "rev-vdW-DF2": 4.06, "RPBE": 4.69}}, "agreement": {"barrier_from_above": "The 4 functionals span 1.01 eV (16% of r²SCAN+rVV10's value), and agree on the sign.", "binding_energy": "The 4 functionals span 0.89 eV (25% of r²SCAN+rVV10's value), and agree on the sign.", "top_over_the_free_atom": "The 4 functionals span 1.90 eV (72% of r²SCAN+rVV10's value), and agree on the sign."}, "rates": {"about": "log₁₀ of the passages a second of an atom at the upper landing, by Arrhenius's law with an assumed, and not calculated, attempt frequency of 10¹³ per second. It leaves out getting away on the far side, and the atom's leaving by easier ways.", "at_100_C": {"r²SCAN+rVV10": -71.1, "HSE06+rVV10": -62.2, "rev-vdW-DF2": -66.7, "RPBE": -75.9, "spread_in_decades": 13.6}, "at_400_C": {"r²SCAN+rVV10": -33.6, "HSE06+rVV10": -28.7, "rev-vdW-DF2": -31.2, "RPBE": -36.3, "spread_in_decades": 7.6}}, "landing_from_above": {"height_A": 4.3, "nearest_neighbours_A": {"S": [3.35, 3.36, 3.37]}, "guest_hirshfeld_moment_muB": 0.0, "guest_bader_charge_e": 0.9, "largest_move_of_a_sheet_atom_A": 0.09, "cell_moment_muB": {"r²SCAN+rVV10": 1.0, "HSE06+rVV10": 1.0, "rev-vdW-DF2": 1.0, "RPBE": 1.0}, "highest_filled_and_lowest_empty_level_from_the_upper_vacuum_eV": {"r²SCAN+rVV10": [-4.28, -3.96], "HSE06+rVV10": [-4.52, -3.87]}}, "top_of_the_path": {"height_A": 0.0, "nearest_neighbours_A": {"S": [2.89, 2.89, 2.89, 2.89, 2.9, 2.9], "W": [3.28, 3.28, 3.35, 3.35, 3.47, 3.47]}, "guest_hirshfeld_moment_muB": 0.05, "guest_bader_charge_e": 0.63, "largest_move_of_a_sheet_atom_A": 0.56, "cell_moment_muB": {"r²SCAN+rVV10": 1.0, "HSE06+rVV10": 1.0, "rev-vdW-DF2": 1.0, "RPBE": 1.0}, "highest_filled_and_lowest_empty_level_from_the_upper_vacuum_eV": {"r²SCAN+rVV10": [-5.43, -5.14], "HSE06+rVV10": [-5.68, -5.04]}, "energy_of_bending_the_sheet_alone_eV": 2.6}, "path": {"about": "From above to below, in r²SCAN+rVV10, without the finer mesh. Energies count from the landing from above, and the images' include the smearing's entropy.", "steps": [{"minimum_eV": 0.0, "height_A": 4.3, "nearest_neighbours_A": {"S": [3.35, 3.36, 3.37]}}, {"hop": "climbed", "top_eV": 6.25, "images_height_A": [4.3, 3.4, 2.07, 0.97, 0.0, -0.95, -2.04, -3.38, -4.3], "images_eV": [0.0, 1.49, 4.87, 5.62, 6.25, 5.64, 4.92, 1.54, 0.0], "images_cell_moment_muB": [1.0, 1.0, 1.0, 1.0, 1.0, 1.0, 1.0, 1.0, 1.0]}, {"minimum_eV": 0.0, "height_A": -4.3, "nearest_neighbours_A": {"S": [3.35, 3.36, 3.37]}}], "crosses_this_far_from_the_axis_A": 0.1}, "structures": {"about": "Cartesian positions in Å, from r²SCAN+rVV10, of the guest and of 24 of the sheet's atoms about its way.", "cell": [[14.265, 8.236, 0.0], [-14.265, 8.236, 0.0], [0.0, 0.0, 17.0]], "empty": ["W 3.18 -0.07 0.00", "S 4.80 -0.94 1.56", "S 4.80 -0.94 -1.56", "S -3.12 1.80 1.54", "S -3.12 1.80 -1.54", "S 1.66 -0.96 1.56", "S 1.66 -0.96 -1.56", "W -1.53 2.79 0.00", "S 0.00 1.92 1.56", "S 0.00 1.91 -1.56", "W 1.53 2.79 0.00", "S 3.12 1.80 1.54", "S 3.12 1.80 -1.54", "S 1.59 4.62 -1.56", "W -1.65 -2.72 0.00", "S 0.00 -3.61 1.54", "S 0.00 -3.61 -1.54", "W 1.65 -2.72 0.00", "S 3.21 -3.69 1.56", "S 3.21 -3.69 -1.56", "S -3.21 -3.69 1.56", "W -3.18 -0.07 0.00", "S -1.66 -0.96 1.56", "S -1.66 -0.96 -1.56"], "landing_from_above": ["Cs 0.03 -0.03 4.31", "W 3.21 -0.07 -0.02", "S 4.81 -0.94 1.55", "S 4.82 -0.94 -1.58", "S -3.16 1.82 1.57", "S -3.14 1.82 -1.53", "S 1.70 -0.98 1.54", "S 1.70 -0.99 -1.58", "W -1.58 2.78 0.03", "S 0.00 1.94 1.59", "S 0.00 1.86 -1.49", "W 1.52 2.80 0.00", "S 3.12 1.79 1.53", "S 3.11 1.80 -1.54", "S 1.58 4.62 -1.56", "W -1.67 -2.71 0.00", "S 0.01 -3.59 1.52", "S 0.00 -3.59 -1.55", "W 1.67 -2.75 -0.03", "S 3.22 -3.70 1.55", "S 3.23 -3.70 -1.58", "S -3.22 -3.69 1.57", "W -3.20 -0.02 0.02", "S -1.68 -0.97 1.59", "S -1.62 -0.93 -1.50"], "top_of_the_path": ["Cs 0.10 -0.06 0.00", "W 3.38 -0.16 0.00", "S 4.96 -1.00 1.57", "S 4.96 -1.00 -1.57", "S -3.12 1.80 1.52", "S -3.12 1.80 -1.52", "S 2.12 -1.22 1.73", "S 2.12 -1.22 -1.73", "W -1.60 2.97 0.00", "S -0.03 2.31 1.66", "S -0.03 2.31 -1.66", "W 1.53 2.97 0.00", "S 3.06 1.76 1.51", "S 3.06 1.75 -1.51", "S 1.59 4.75 -1.58", "W -1.80 -2.81 0.00", "S 0.01 -3.52 1.51", "S 0.01 -3.53 -1.51", "W 1.83 -2.84 0.00", "S 3.34 -3.79 1.57", "S 3.34 -3.79 -1.57", "S -3.32 -3.75 1.58", "W -3.38 -0.10 0.00", "S -2.02 -1.13 1.66", "S -2.02 -1.13 -1.66"]}, "run_times": ["relaxation with r²SCAN+rVV10 in our DFT code (3 atoms): 5 s on 8 vCPUs (AMD EPYC).", "starting structures, relaxed by the learned potential PET-MAD-S 1.6 (80 atoms): 46 s on 4 vCPUs (AMD EPYC).", "r²SCAN+rVV10 relaxations in our DFT code, with searches for lower electronic states, 26 runs (80 to 81 atoms): 65 to 341 s each on 16 vCPUs (AMD EPYC, Intel Xeon).", "a search for resting places and paths, by the learned potential PET-MAD-S 1.6 (81 atoms): 672 s on 8 vCPUs (Intel Xeon).", "r²SCAN+rVV10 climbing elastic band in our DFT code, with a search for lower electronic states at its top (81 atoms): 808 s on 16 vCPUs (Intel Xeon).", "single points in our DFT code, with searches for lower electronic states, by r²SCAN+rVV10, rev-vdW-DF2, RPBE, 4 runs (1 to 81 atoms): 49 to 905 s each on 16 vCPUs (AMD EPYC, Intel Xeon).", "HSE06+rVV10 single point in our DFT code, started from r²SCAN+rVV10's, with searches for lower electronic states, 2 runs (81 atoms): 26 to 52 s each on one H100.", "single points in our DFT code, with searches for lower electronic states, by r²SCAN+rVV10 (80 atoms): 444 s on 16 vCPUs (Intel Xeon).", "HSE06+rVV10 single point in our DFT code, started from r²SCAN+rVV10's, with searches for lower electronic states, 2 runs (1 to 80 atoms): 10 to 31 s each on one H200.", "r²SCAN+rVV10 relaxation of the solid metal in our DFT code (1 atoms): 21 s on 8 vCPUs (AMD EPYC)."]}